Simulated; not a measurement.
{"formula": "SmTe2", "space_group": "P4/nmm", "property": "Seebeck coefficient against doping and temperature", "of": {"carriers": "electrons"}, "method": {"name": "Boltzmann equation at a constant relaxation time, on r²SCAN's bands with spin–orbit coupling and without rVV10", "program": "VASP 6.6.1 and BoltzTraP2 26.3.1", "known_error": "In our tests on six undoped semimetals at 300 K, it had the wrong sign in four, and missed the measured coefficients by 9 to 177 μV/K. In later tests with our DFT code on ScAs and WSi₂, whose bands overlap by over 1 eV, it had the right signs, and missed their small coefficients by up to 7 μV/K. Our only test on a doped crystal whose bands overlap by over 0.1 eV in r²SCAN was Cu₃SbSe₄, which is really a semiconductor, and there it missed measured coefficients by up to 340 μV/K."}, "notes": ["The bands are VASP's, with its own PAW files, since our DFT code can't give spin–orbit coupling with the PAW files that we made to hold 4f in the core. So their gap without the coupling can differ from the ground state's.", "Each mass is that of one parabolic band with as many electrons and the same conductivity or Seebeck coefficient. Those are of the electrons alone, and count the undoped crystal's own among them. The Seebeck mass is null where no such band was found.", "While one sign of carrier conducts, the coefficient depends on how the relaxation time changes with energy, and not on its length. The second set of values has scattering in proportion to the density of states, which in doped crystals missed measurements by more, nearly always falling short, and sometimes had the wrong sign. Among undoped semimetals it had the measured sign in CoSi, NbP, NbAs, TaAs and ScAs, but on r²SCAN's bands not in Fe₂VAl.", "Doping only moves the Fermi level in the static crystal's bands, which is crude at 10²¹ per cm³. Phonon drag and polarons are left out, and whether the crystal can be so doped or so heated isn't calculated.", "The remaining notes are on the crystal's structure and ground state.", "Sm is calculated as trivalent, with its 4f electrons held in the core, so their moment and levels are left out. Its PAW file is pslibrary's, regenerated with an added f projector that was set by agreement with VASP.", "The ground state's values with spin–orbit coupling are our DFT code's without it, plus the changes that VASP finds in r²SCAN, since our DFT code can't add it with our PAW files that hold 4f electrons in the core."], "caution": "Some of these results are doubtful; see the notes after them.", "values": {"net_doping_per_cm3": [1e+18, 1e+19, 1e+20, 1e+21], "seebeck_coefficient_microvolt_per_K": {"300 K": [1, 1, 1, 0], "600 K": [2, 2, 2, 0], "900 K": [2, 2, 2, 1]}, "seebeck_coefficient_with_scattering_by_density_of_states_microvolt_per_K": {"300 K": [8, 8, 7, 4], "600 K": [10, 10, 9, 10], "900 K": [13, 13, 12, 14]}, "seebeck_coefficient_by_axis_microvolt_per_K": {"a": {"300 K": [1, 1, 1, 0], "600 K": [2, 2, 2, 1], "900 K": [2, 2, 2, 1]}, "c": {"300 K": [-29, -29, -27, -19], "600 K": [-42, -42, -41, -38], "900 K": [-49, -49, -50, -51]}}, "conductivity_over_relaxation_time_1e18_per_ohm_m_s": {"300 K": [440, 440, 440, 420], "600 K": [440, 440, 440, 430], "900 K": [440, 440, 440, 430]}, "conductivity_over_relaxation_time_by_axis_1e18_per_ohm_m_s": {"a": {"300 K": [650, 650, 650, 630], "600 K": [650, 650, 650, 640], "900 K": [650, 650, 650, 640]}, "c": {"300 K": [4.9, 5.0, 5.3, 7.3], "600 K": [5.0, 5.0, 5.2, 7.6], "900 K": [5.2, 5.2, 5.4, 7.8]}}, "undoped_seebeck_coefficient_microvolt_per_K": {"300 K": 1, "600 K": 2, "900 K": 2}, "undoped_seebeck_coefficient_with_scattering_by_density_of_states_microvolt_per_K": {"300 K": 8, "600 K": 10, "900 K": 13}, "undoped_seebeck_coefficient_by_axis_microvolt_per_K": {"a": {"300 K": 1, "600 K": 2, "900 K": 2}, "c": {"300 K": -29, "600 K": -42, "900 K": -49}}, "undoped_conductivity_over_relaxation_time_1e18_per_ohm_m_s": {"300 K": 440, "600 K": 440, "900 K": 440}, "undoped_conductivity_over_relaxation_time_by_axis_1e18_per_ohm_m_s": {"a": {"300 K": 650, "600 K": 650, "900 K": 650}, "c": {"300 K": 4.9, "600 K": 5.0, "900 K": 5.2}}, "undoped_carriers_of_each_sign_per_cm3": {"300 K": 2.7e+21, "600 K": 2.7e+21, "900 K": 2.7e+21}, "fermi_level_above_the_conduction_band_bottom_eV": {"300 K": [2.02, 2.03, 2.04, 2.19], "600 K": [2.02, 2.02, 2.04, 2.19], "900 K": [2.02, 2.02, 2.04, 2.18]}, "conductivity_mass_in_electron_masses": {"300 K": [0.34, 0.34, 0.34, 0.36], "600 K": [0.34, 0.34, 0.34, 0.37], "900 K": [0.34, 0.34, 0.34, 0.37]}, "seebeck_mass_in_electron_masses": {"300 K": [null, null, null, 0.33], "600 K": [0.28, 0.28, 0.28, 0.33], "900 K": [0.29, 0.29, 0.29, 0.3]}, "highest_power_factor_over_relaxation_time_1e10_W_per_m_K2_s": {"300 K": 0.0083}, "doping_at_that_power_factor_per_cm3": {"300 K": 1e+21}, "seebeck_coefficient_at_that_power_factor_microvolt_per_K": {"300 K": 0}, "overlap_of_these_bands_eV": 4.19}, "structure": {"origin_choice": 2, "cell": {"a": 4.466, "c": 8.971}, "sites": [["Sm", "2c", 0.25, 0.25, 0.2708], ["Te", "2a", 0.75, 0.25, 0], ["Te", "2c", 0.25, 0.25, 0.6299]], "relaxed_in": "r²SCAN+rVV10", "starting_structure": "a calculated one from the Materials Project"}, "ground_state": {"method": "r²SCAN+rVV10", "program": "our DFT code", "energy_above_hull_meV_per_atom": 16, "magnetic_order_without_4f_moments": "none"}, "notes_on_the_results": {"notes": ["The undoped crystal's own electrons and holes change the coefficient by 10 μV/K or more up to 10²⁰ per cm³ at 300 K, up to 10²¹ at 600 K and up to 10²¹ at 900 K, and the second set's often at heavier doping and lower temperature too. Those values, of which some even have their sign reversed, hang on the overlap, and on giving electrons and holes the same relaxation time. r²SCAN can close a real gap.", "The bands have an overlap of 4.19 eV, against an overlap of 4.31 eV without spin–orbit coupling. A narrow gap or an overlap can change much with the method, and these results with it. The 4f electrons of Sm are held in the core. That leaves out their moments, which would scatter the carriers, and their levels, which may lie in the gap and trap them.", "Within 0.3 eV of their bottom, the conduction bands have minima at X (2 valleys). Valleys with a barrier of under 15 meV between them count as one.", "BoltzTraP2 interpolated the bands from 688 k-points that symmetry leaves distinct, and misses further points in and around the overlap by about 11 meV.", "If the real crystal has a gap, even HSE06 may leave it too narrow or closed, since the structure was relaxed without one, which can move the bonds that set it.", "The undoped values hang on the overlap, and the coefficient above all on the assumption that electrons and holes have the same relaxation time.", "The values without an axis are for grains of all orientations side by side. It can conduct under 5% as well along c as it does at best, so the coefficient there is of little use, and a few carriers of the other sign can set it.", "The highest power factor is sought among the dopings of 10¹⁷ to 10²¹ per cm³ that give the coefficient the carriers' own sign, and leave the Fermi level within 0.5 eV of the overlap. At 300 K it is still rising at one of those limits. At 600 and 900 K there is no such doping. At 300 K its coefficient is under 100 μV/K in size, so the carriers' own conduction of heat would leave a poor thermoelectric."]}, "run_times": {"this_property": ["VASP, r²SCAN single point, 2 runs (6 atoms): 22 s (32 k-points, light settings) and 1.9 min (294 k-points) on 4 vCPUs.", "VASP, r²SCAN single point with band energies (6 atoms, 294 k-points, bands at 72 k-points): 3.9 min on 4 vCPUs (AMD EPYC).", "VASP, r²SCAN+SOC single point with band energies, 4 runs (6 atoms, 294 k-points): from 7.3 min (bands at 32 k-points) to 21 min (bands at 261 k-points) on 16 vCPUs, summing to 56 min.", "BoltzTraP2, band interpolation and Boltzmann transport (6 atoms, 15 bands, 688 irreducible k-points): 20 s on 4 vCPUs (Intel Xeon).", "BoltzTraP2, band interpolation and search for valleys (6 atoms, 15 bands, 688 irreducible k-points): 13 s on 4 vCPUs (Intel Xeon).", "Together these used 15 vCPU-hours."]}}